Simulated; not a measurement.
{"formula": "HfSe3", "space_group": "P2_1/m", "property": "point defect", "of": {"defect": "Sb on Se's site", "site": ["Se", "2e", 0.6117, 0.25, 0.8307]}, "method": {"name": "HSE06 supercell at one k-point, with the atoms held where r²SCAN+rVV10 left them after a search in PBEsol, and corrected for its size", "program": "VASP 6.6.1, with our DFT code for the band gap and the permittivities, and pydefect 0.10.1 for the correction", "known_error": "Only two deep acceptors' levels were checked, which were 0.06 and 0.13 eV deeper than measured."}, "notes": ["Charges from +3 to −1 were calculated, in a supercell of 48 atoms whose images lie 10.3 Å apart. There, at one mean-value k-point, away from Γ, VASP relaxed 17 defect structures with PBEsol, and then, with r²SCAN+rVV10, the best at each charge that the defect held. A relaxation stops, often at its first step in the second functional, once it is predicted to gain under 4 meV more in the first or 8 meV in the second, and that gain is counted. One that runs out of steps may have up to 50 meV left. The size correction (after Kumagai and Oba) uses a static permittivity of 6.7 to 16.5 by axis. Of three sites it is on the one that is lowest at a charge of −1, by 0.10 and 1.12 eV in PBEsol. Its other charges were started only there, and on another site its levels may differ.", "Only the nearest neighbours are listed, so longer bonds may be left out.", "The remaining notes are on the crystal's structure and ground state.", "With spin–orbit coupling a gap in r²SCAN+rVV10 is usually too narrow, so it needn't be nearer the real one than the gap without."], "caution": "Some of these results are doubtful; see the notes after them.", "structure": {"cell": {"a": 5.404, "b": 3.726, "c": 9.464, "beta": 97.66}, "sites": [["Hf", "2e", 0.214, 0.25, 0.3435], ["Se", "2e", 0.047, 0.25, 0.8259], ["Se", "2e", 0.6117, 0.25, 0.8307], ["Se", "2e", 0.7372, 0.25, 0.4469]], "relaxed_in": "r²SCAN+rVV10", "starting_structure": "a calculated one from the Materials Project"}, "values": {"host_band_gap_eV": 0.94, "stable_charges": [3, 2, 1, 0, -1], "transition_levels": [{"charges": "+3/+2", "above_valence_band_eV": 0.04, "below_conduction_band_eV": 0.9}, {"charges": "+2/+1", "above_valence_band_eV": 0.13, "below_conduction_band_eV": 0.82}, {"charges": "+1/0", "above_valence_band_eV": 0.44, "below_conduction_band_eV": 0.5}, {"charges": "0/-1", "above_valence_band_eV": 0.73, "below_conduction_band_eV": 0.22}]}, "ground_state": {"method": "r²SCAN+rVV10", "program": "our DFT code", "energy_above_hull_meV_per_atom": 0, "magnetic_order": "none"}, "notes_on_the_results": {"notes": ["VASP then ran HSE06 on five of the defect's structures and on the perfect cell, with the atoms held. Those are the states that were stable in r²SCAN or might become so, and the hybrid hasn't tested any other charge. The valence-band top is the perfect cell's highest level, moved by r²SCAN's step from its k-point to the true top, and the gap of 0.9 eV is HSE06's by our DFT code. These values leave out spin–orbit coupling, which narrows the ground state's gap by 0.11 eV.", "As the Fermi level rises through the gap, the defect's charge goes from +3 to +2, then +1, then 0, then −1. (+3/+2) lies 0.04 eV above the valence-band top and 0.90 eV below the conduction-band bottom. (+2/+1) lies 0.13 eV above the valence-band top and 0.82 eV below the conduction-band bottom. (+1/0) lies 0.44 eV above the valence-band top and 0.50 eV below the conduction-band bottom. (0/−1) lies 0.73 eV above the valence-band top and 0.22 eV below the conduction-band bottom.", "Counting from the valence-band top, the study from r²SCAN+rVV10's energies, in the same gap, has (+2/+1) at 0.13 eV; (+1/0) at 0.33 eV; (0/−1) at 0.75 eV.", "At a charge of −1, it has 2 Se at 2.67 to 2.89 Å and 2 Hf at 2.91 to 2.94 Å, where Se had 2 Se at 2.36 to 3.05 Å and 2 Hf at 2.74 Å, and lies 0.3 Å off the site. At a charge of 0, with one unpaired electron and 42% of the atoms' spin on one Sb, it has 2 Se at 2.65 to 2.93 Å and 2 Hf at 3.11 Å, where Se had 2 Se at 2.36 to 3.05 Å and 2 Hf at 2.74 Å, and lies 0.5 Å off the site. At a charge of +1, it has 3 Se at 2.62 to 2.96 Å and 1 Hf at 3.20 Å, where Se had 2 Se at 2.36 to 3.05 Å and 2 Hf at 2.74 Å, and lies 0.6 Å off the site, and one Se atom has moved 0.7 Å towards the defect's site. At a charge of +2, with one unpaired electron and 43% of the atoms' spin on one Sb, it has 4 Se at 2.60 to 3.14 Å, where Se had 2 Se at 2.36 to 3.05 Å and 2 Hf at 2.74 Å, and lies 1.0 Å off the site. At a charge of +3, it has 4 Se at 2.60 to 2.95 Å, where Se had 1 Se at 2.36 Å and 2 Hf at 2.74 Å, and lies 1.3 Å off the site.", "That near the valence-band top, and at so high a charge, (+3/+2) and (+2/+1) may not lie in the gap at all, given the error of the correction for the cell's size.", "The charge +2 is stable by only 0.04 eV, which is within this method's error, so it may not be stable at all.", "The remaining notes are on the crystal's structure and ground state.", "At its size, the gap in r²SCAN+rVV10 is typically 20 to 40% too narrow, by our tests, and can be under half the real one."]}, "run_times": {"this_property": ["Our DFT code, r²SCAN single point, 2 runs (8 atoms): 7 s (48 k-points) and 14 s (210 k-points) on 4 vCPUs (AMD EPYC).", "Our DFT code, r²SCAN single point with band energies (8 atoms, 126 k-points, bands at 191 k-points): 7 s on 16 vCPUs (AMD EPYC).", "Our DFT code, r²SCAN single point with band energies, 3 runs (8 atoms): from 10 s (126 k-points, bands at 19 k-points) to 12 s (126 k-points, bands at 24 k-points) on 4 vCPUs (AMD EPYC), summing to 33 s.", "Our DFT code, HSE06 single point with band energies (8 atoms, 80 k-points, bands at 4 k-points): 2.0 min on 16 vCPUs (Intel Xeon).", "Our DFT code, r²SCAN DFPT Γ-point phonons, permittivity and Born charges with their ground state (8 atoms, 126 k-points, 840-point k-mesh for the density and further k-points of its own for the field's response): 11 min on 16 vCPUs (AMD EPYC).", "pydefect, finite-size charge corrections, 22 runs: 2 to 3 s each on 4 vCPUs, summing to 45 s.", "Its runs, timed or not, include those on the perfect crystal, and the semilocal search for the defect's structures."]}}